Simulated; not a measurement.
{"formula": "ZrSnTe", "space_group": "P4/nmm", "property": "Bader charges", "method": {"name": "r²SCAN, with Bader's analysis of the density", "program": "our DFT code", "known_error": "In our tests on over 100 crystals, our DFT code's and VASP's mean charges of an element differed by 0.01 e in the median, and by about 0.3 e at most, in perchlorates, where our DFT code's match a calculation with all the electrons."}, "notes": ["A Bader charge is not an oxidation state: in a salt it's usually smaller, and in an alloy it also counts how the atoms share the space.", "Our own script averages the atoms' charges, and gives any maximum of the density on a bond between two like atoms of a non-metal or metalloid to those atoms.", "Electrons between the atoms, as in an electride, count as an atom's unless the density has a maximum there.", "The values leave out spin–orbit coupling."], "structure": {"origin_choice": 2, "cell": {"a": 4.095, "c": 8.786}, "sites": [["Zr", "2c", 0.25, 0.25, 0.2635], ["Sn", "2a", 0.75, 0.25, 0], ["Te", "2c", 0.25, 0.25, 0.6198]], "relaxed_in": "r²SCAN", "starting_structure": "a calculated one from the Materials Project"}, "values": {"mean_charges_e": {"Zr": 1.53, "Sn": -0.53, "Te": -0.99}, "mean_basin_volumes_Å3": {"Zr": 15.9, "Sn": 25.4, "Te": 32.4}}, "ground_state": {"method": "r²SCAN", "program": "our DFT code", "energy_above_hull_meV_per_atom": 0, "magnetic_order": "none"}, "run_times": {"this_property": ["Our DFT code, r²SCAN single point with Bader charges (6 atoms, 576 k-points): 9 s on 4 vCPUs (AMD EPYC)."]}}